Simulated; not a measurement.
{"formula": "Y2IrPd", "space_group": "P4/mmm", "property": "optical response and colour of a metal", "method": {"name": "r²SCAN", "program": "dft", "known_error": "In our tests on 21 metals, its reflectance near 633 nm missed the measured one by 4 percentage points in the median, but by 19 to 28 in copper, TiN and AuAl₂, and in an earlier test by 38 in VN."}, "notes": ["The spectrum is that of independent particles, without local fields or spin–orbit coupling. The free electrons' damping isn't calculated, but taken as 0.1 eV. The transitions between bands are smeared by 0.1 eV, and their lifetimes, which would smooth peaks and dips, are left out.", "A reflectance is a flat surface's at normal incidence, and the colour is that of its mirror reflection in daylight. They and ε are means over polarisations. The film is free-standing and has that mean ε, and the sunlight is AM1.5G. The sphere is far smaller than the wavelength, and a value for a range is a mean over photon energy.", "The lowest plasmon is taken as the first energy at which ε₁ rises through zero with an ε₂ under 2, or under 5 if that zero is sharp. The strongest peak of energy loss can lie far higher. Over 8 eV ε₁ often grazes zero, so the plasmon can be many eV wide, and another zero could have counted. Its energy hasn't been tested against measurement."], "structure": {"cell": {"a": 4.902, "c": 3.423}, "sites": [["Y", "2e", 0, 0.5, 0.5], ["Ir", "1a", 0, 0, 0], ["Pd", "1c", 0.5, 0.5, 0]], "relaxed_in": "r²SCAN", "starting_structure": "a calculated one from the Open Quantum Materials Database"}, "values": {"unscreened_plasma_energy_of_free_electrons_eV": 5.46, "least_unscreened_plasma_energy_over_polarisations_eV": 4.9, "polarisation_of_plasmon_and_onset": "across c", "lowest_plasmon_eV": 10.96, "interband_onset_eV": null, "reflectance_percent": {"450 nm": 37, "550 nm": 42, "633 nm": 56, "650 nm": 59}, "permittivity_at_633_nm": {"ε1": -5.4, "ε2": 9.1}, "interband_ε2": {"0.5 eV": 35, "0.75 eV": 39, "1 eV": 34, "1.25 eV": 22, "1.5 eV": 14, "2 eV": 8.4, "3 eV": 8.9, "5 eV": 11}, "plasmonic_quality_−ε1/ε2_at_633_nm": 0.59, "colour_CIELAB": {"L*": 72, "a*": 9, "b*": 8, "C*": 12}, "sunlight_absorbed_by_an_opaque_piece_percent": 40, "daylight_through_a_10_nm_film_percent": 45, "width_of_hyperbolic_range_eV": 0.0, "absorption_of_a_small_sphere_in_water_um2_per_um3": {"400 to 700 nm": 24, "700 to 1350 nm": 5.9}, "mean_interband_ε2_from_800_to_2500_nm": 29}, "ground_state": {"method": "r²SCAN", "program": "dft", "energy_above_hull_meV_per_atom": 21, "magnetic_order": "none"}, "notes_on_the_results": {"notes": ["The free electrons' plasma energy is 5.46 eV (5.7 across c and 4.9 along c). The plasmon is given for light polarised across c, where the crystal conducts best. That polarisation's ε₁ first rises through zero at 2.35 eV, but with an ε₂ of 8.1 that is too damped to count as a plasmon. The lowest zero that is sharp, or has little loss, is the plasmon at 10.96 eV.", "Up to 8 eV, the mean ε₂ of the transitions between bands has a local peak of 12 at 4.8 eV. For light polarised across c, the ε₂ of the transitions between bands is already over 1 at 0.3 eV, the lowest energy that is looked at, so no onset is given. A clear window, in which it stays under 1 just above the plasmon, is looked for only where the plasmon lies under 5 eV.", "At 633 nm, depending on the polarisation, it reflects 58% across c and 53% along c, a contrast of 6 points by the unrounded values.", "The absorption of a small sphere of it in water has no strong, clear peak between 0.5 and 5 eV. The sphere's plasmon needs ε₁ near −3.5 and a small ε₂.", "From 4.97 eV to 5.40 eV, ε₁ is negative for one polarisation and positive for another. But to count as hyperbolic it has to be larger in size than ε₂ in both, and no such range is 0.05 eV wide. Within that stretch it comes nearest at 5.30 eV, where ε is −1.4 + 11i across c and 1.5 + 12i along c.", "The remaining notes are on the crystal's structure and ground state.", "The crystal lies 21 meV per atom above another structure of this formula, one from the Materials Project in space group Fm-3m."]}, "run_times": {"this_property": ["r²SCAN single point with independent-particle optics (4 atoms, 700 k-points, 175-point k-mesh for the optics, 75 bands, k·p interpolation between the k-points): 45 s on 4 vCPUs (Intel Xeon)."]}}